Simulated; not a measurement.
{"material": "amorphous GeSiO₄ on 4H-SiC", "family": "amorphous insulators on GaN and silicon carbide", "design": {"channel": "4H-SiC", "host": "Ge", "guest": "Si", "share": 0.5, "nitrogen": 0}, "what": "one cell of amorphous GeSiO₄", "formula": "Ge19O76Si19", "method": "Quenched from the melt with the learned potential PET-MAD, which also gave the vibrations, and relaxed with its cell in r²SCAN (our DFT code). The gap with vibrations is from one snapshot, so its difference from the gap at rest is noisy. A gap is at Γ. It passes over one filled level for every 20 anions, and up to as many empty ones that are spread over fewer than ten atoms. The optical permittivity is from r²SCAN in VASP.", "check_against_measurements": {"summary": "Barriers for holes were compared with 18 photoemission values from three groups, mostly of simple oxides on GaN. A change of insulator within one group's values was 0.63 eV off, against 1.03 eV for predicting no change, but among the metal oxides alone it was hardly better than predicting no change. Barriers for electrons failed the same check (1.6 eV off, no better than no change), and oxynitrides, the interface's own dipole and the other properties are unchecked.", "properties": {"barrier for holes": {"bar": "missed, with an error in a change of 0.63 eV, where 0.5 was allowed and predicting no change gives 1.03", "least_change_taken_as_resolved": "0.65 eV"}}, "failed": {"barrier for electrons": "an error in a change of 1.63 eV, against a bar of 0.50 and 1.60 for predicting no change"}}, "known_limit": "Against 12 measured cases on GaN and SiC, ten of this method's conduction edges were within about 0.8 eV, as often high as low. MgO's was about 3 eV too low, and that of an oxide of Al and Ti 1.5 eV too high. So a change in the barrier for electrons between insulators was no better than predicting none.", "caveats": ["By our own rule, a cell is partly crystallised if its cations' strongest Bragg peak is over half a perfect crystal's. Glassy ones have 0.15 to 0.4 of it, and some lie between.", "The hybrid's gaps of these glasses can miss those of real films by about 2 eV either way. Silica's is 9.9 eV against a measured 8.9 (Afanas'ev and Stesmans, 2000), and MgO's barriers on GaN are 2.3 eV for holes and 0.1 for electrons, against a measured 1.2 and 2.8 (Supardan and colleagues, 2019)."], "quench_ps": 14.1, "partly_crystallised": false, "density_g_cm3": 2.921, "optical_permittivity_zz": 2.308, "gap_ev": {"r2scan": 4.783, "hse06": 6.017, "dielectric_dependent_pbe0": 8.794, "dielectric_dependent_pbe0_with_vibrations": 8.589}, "cations": {"Ge": {"anions_around": 4.0, "median_bond_angstrom": 1.746}, "Si": {"anions_around": 4.0, "median_bond_angstrom": 1.624}}, "largest_force_left_ev_angstrom": 0.037, "structure_from_learned_potential": {"lattice_angstrom": [[12.07, 0.0, 0.0], [0.0, 12.07, 0.0], [0.0, 0.0, 12.07]], "sites_fractional": [["O", 0.5685, 0.3293, 0.5695], ["O", 0.3936, 0.174, 0.1441], ["O", 0.8884, 0.3593, 0.7538], ["Si", 0.7705, 0.8249, 0.1806], ["Ge", 0.1963, 0.229, 0.8529], ["O", 0.2744, 0.914, 0.517], ["O", 0.4128, 0.0886, 0.6312], ["Si", 0.9182, 0.8758, 0.8676], ["Ge", 0.3726, 0.5851, 0.2138], ["O", 0.9605, 0.3294, 0.4217], ["Ge", 0.1532, 0.5519, 0.9485], ["O", 0.1341, 0.685, 0.0031], ["O", 0.0483, 0.5108, 0.8582], ["Ge", 0.8552, 0.5683, 0.5502], ["Ge", 0.2875, 0.1587, 0.6156], ["Ge", 0.6819, 0.8083, 0.9282], ["Si", 0.7661, 0.0479, 0.5169], ["O", 0.1788, 0.8215, 0.1855], ["Ge", 0.5377, 0.5749, 0.3954], ["O", 0.2825, 0.5642, 0.883], ["O", 0.7319, 0.2765, 0.3992], ["O", 0.5708, 0.4353, 0.3741], ["Si", 0.4913, 0.4325, 0.0539], ["Si", 0.9568, 0.9826, 0.0886], ["O", 0.9775, 0.5333, 0.4771], ["O", 0.7116, 0.103, 0.6253], ["O", 0.4485, 0.6336, 0.7416], ["Ge", 0.6613, 0.378, 0.4711], ["O", 0.8612, 0.5873, 0.6964], ["Si", 0.7792, 0.3282, 0.8248], ["O", 0.4661, 0.9669, 0.0943], ["O", 0.8478, 0.4897, 0.3134], ["O", 0.7929, 0.3762, 0.9493], ["O", 0.3002, 0.8501, 0.9722], ["O", 0.5393, 0.8321, 0.9136], ["Si", 0.1645, 0.4315, 0.1888], ["Si", 0.3075, 0.2578, 0.0853], ["O", 0.5016, 0.5252, 0.9562], ["O", 0.651, 0.6346, 0.3267], ["O", 0.7858, 0.9059, 0.8867], ["O", 0.0714, 0.0067, 0.1534], ["O", 0.3816, 0.358, 0.033], ["O", 0.099, 0.3976, 0.6595], ["Ge", 0.7614, 0.5838, 0.2462], ["O", 0.1318, 0.9615, 0.3572], ["O", 0.6019, 0.3579, 0.0547], ["O", 0.6787, 0.3993, 0.7697], ["O", 0.4931, 0.0371, 0.2901], ["O", 0.896, 0.1516, 0.279], ["O", 0.7149, 0.6828, 0.8585], ["Si", 0.8427, 0.8038, 0.5691], ["Si", 0.1734, 0.9943, 0.4798], ["O", 0.3526, 0.6823, 0.1107], ["O", 0.8775, 0.1213, 0.4989], ["O", 0.7019, 0.7952, 0.0697], ["O", 0.7497, 0.4715, 0.5364], ["O", 0.4438, 0.4133, 0.7606], ["O", 0.8728, 0.9098, 0.1636], ["O", 0.2527, 0.3577, 0.8128], ["Ge", 0.4521, 0.0053, 0.7432], ["Ge", 0.0258, 0.3856, 0.786], ["O", 0.9826, 0.9338, 0.7637], ["Ge", 0.8139, 0.1631, 0.1613], ["O", 0.7516, 0.1938, 0.8186], ["O", 0.9854, 0.9152, 0.9764], ["O", 0.3104, 0.2983, 0.591], ["O", 0.5513, 0.2077, 0.7554], ["O", 0.7774, 0.7868, 0.685], ["O", 0.2164, 0.1351, 0.7432], ["O", 0.9223, 0.7423, 0.8438], ["O", 0.8158, 0.6965, 0.4924], ["O", 0.7365, 0.5154, 0.1197], ["Ge", 0.4302, 0.9143, 0.9658], ["Si", 0.6585, 0.1255, 0.7451], ["Si", 0.1665, 0.9491, 0.2281], ["Si", 0.0531, 0.8863, 0.6589], ["O", 0.2201, 0.3081, 0.1766], ["O", 0.6774, 0.0581, 0.4175], ["Ge", 0.4177, 0.534, 0.8409], ["Si", 0.409, 0.0474, 0.1858], ["O", 0.5971, 0.0069, 0.7696], ["Ge", 0.5592, 0.3448, 0.7117], ["O", 0.0562, 0.2642, 0.8626], ["Ge", 0.6363, 0.0157, 0.2869], ["O", 0.6835, 0.88, 0.2681], ["O", 0.6852, 0.0987, 0.1776], ["O", 0.803, 0.9198, 0.5205], ["Ge", 0.2451, 0.3988, 0.6709], ["O", 0.4784, 0.4966, 0.1706], ["O", 0.3018, 0.5198, 0.6208], ["Ge", 0.2386, 0.7614, 0.0679], ["O", 0.3328, 0.7204, 0.5762], ["O", 0.403, 0.0268, 0.8779], ["O", 0.1737, 0.8332, 0.6904], ["O", 0.3938, 0.878, 0.7052], ["O", 0.0744, 0.9839, 0.5697], ["O", 0.8268, 0.7098, 0.2227], ["O", 0.975, 0.7971, 0.5947], ["Si", 0.3995, 0.6131, 0.6165], ["O", 0.2445, 0.1942, 0.9839], ["O", 0.2856, 0.0076, 0.2165], ["O", 0.894, 0.099, 0.0592], ["Si", 0.9652, 0.4523, 0.368], ["Si", 0.7321, 0.3908, 0.0681], ["Ge", 0.8677, 0.2242, 0.4002], ["O", 0.0589, 0.4445, 0.2715], ["O", 0.42, 0.6364, 0.3388], ["O", 0.2516, 0.5161, 0.2444], ["Si", 0.2936, 0.8374, 0.6253], ["O", 0.7945, 0.3045, 0.1485], ["O", 0.5069, 0.5885, 0.5376], ["O", 0.2196, 0.12, 0.4936], ["O", 0.1362, 0.4631, 0.0615], ["Si", 0.8189, 0.6916, 0.7715]]}, "structure_after_r2scan": {"lattice_angstrom": [[11.763, 0.136, 0.252], [0.136, 12.394, -0.428], [0.252, -0.428, 12.225]], "sites_fractional": [["O", 0.5807, 0.3302, 0.5734], ["O", 0.3966, 0.1744, 0.1352], ["O", 0.8918, 0.3589, 0.7472], ["Si", 0.7615, 0.8164, 0.1764], ["Ge", 0.198, 0.2384, 0.8575], ["O", 0.2739, 0.9015, 0.5159], ["O", 0.4225, 0.0768, 0.6378], ["Si", 0.92, 0.878, 0.8692], ["Ge", 0.3715, 0.5885, 0.2141], ["O", 0.9568, 0.3293, 0.4105], ["Ge", 0.147, 0.5498, 0.9565], ["O", 0.13, 0.6768, 0.0299], ["O", 0.0433, 0.5147, 0.8634], ["Ge", 0.8536, 0.5758, 0.5407], ["Ge", 0.3009, 0.1555, 0.6226], ["Ge", 0.6814, 0.8061, 0.931], ["Si", 0.7656, 0.0475, 0.5102], ["O", 0.1896, 0.8268, 0.1978], ["Ge", 0.5289, 0.5717, 0.3999], ["O", 0.2802, 0.5687, 0.8926], ["O", 0.7294, 0.2789, 0.3944], ["O", 0.5625, 0.4334, 0.3797], ["Si", 0.495, 0.432, 0.0464], ["Si", 0.9545, 0.9691, 0.0908], ["O", 0.98, 0.5289, 0.4706], ["O", 0.7058, 0.1013, 0.6213], ["O", 0.4426, 0.6362, 0.7495], ["Ge", 0.6599, 0.3853, 0.4699], ["O", 0.8663, 0.5951, 0.6833], ["Si", 0.7839, 0.3264, 0.8235], ["O", 0.4613, 0.9677, 0.089], ["O", 0.8413, 0.4924, 0.317], ["O", 0.8094, 0.3685, 0.9481], ["O", 0.2973, 0.8351, 0.9777], ["O", 0.5392, 0.833, 0.9067], ["Si", 0.1636, 0.4352, 0.1791], ["Si", 0.3151, 0.2596, 0.0797], ["O", 0.5028, 0.5223, 0.9555], ["O", 0.6419, 0.6297, 0.3296], ["O", 0.7844, 0.9039, 0.9013], ["O", 0.0623, 0.9945, 0.1642], ["O", 0.3899, 0.3528, 0.0255], ["O", 0.1114, 0.3898, 0.6659], ["Ge", 0.7596, 0.5818, 0.2466], ["O", 0.1344, 0.9683, 0.3659], ["O", 0.6089, 0.3582, 0.0427], ["O", 0.6784, 0.3982, 0.7825], ["O", 0.4838, 0.0463, 0.286], ["O", 0.8962, 0.1503, 0.2713], ["O", 0.7193, 0.6871, 0.8492], ["Si", 0.8457, 0.8109, 0.5656], ["Si", 0.1797, 0.9927, 0.4875], ["O", 0.3634, 0.6858, 0.1193], ["O", 0.8753, 0.1229, 0.4882], ["O", 0.6942, 0.781, 0.0673], ["O", 0.7413, 0.4868, 0.5315], ["O", 0.4439, 0.4231, 0.7556], ["O", 0.8656, 0.8968, 0.1567], ["O", 0.2575, 0.3611, 0.821], ["Ge", 0.4533, 0.997, 0.7457], ["Ge", 0.0276, 0.3885, 0.7883], ["O", 0.9726, 0.9443, 0.7692], ["Ge", 0.811, 0.1582, 0.1595], ["O", 0.7526, 0.197, 0.8112], ["O", 0.9942, 0.9046, 0.9755], ["O", 0.3312, 0.2891, 0.6014], ["O", 0.5461, 0.2161, 0.7544], ["O", 0.7788, 0.7935, 0.6818], ["O", 0.2218, 0.1413, 0.747], ["O", 0.93, 0.7499, 0.8283], ["O", 0.8233, 0.7019, 0.4879], ["O", 0.7451, 0.5052, 0.1222], ["Ge", 0.4215, 0.9089, 0.9643], ["Si", 0.6546, 0.1308, 0.7435], ["Si", 0.1649, 0.9534, 0.2354], ["Si", 0.0514, 0.9, 0.6624], ["O", 0.2286, 0.318, 0.1743], ["O", 0.6763, 0.0555, 0.4141], ["Ge", 0.4191, 0.5402, 0.8451], ["Si", 0.4041, 0.055, 0.1813], ["O", 0.5972, 0.0184, 0.7778], ["Ge", 0.5637, 0.3462, 0.7138], ["O", 0.0542, 0.2767, 0.8677], ["Ge", 0.6298, 0.0173, 0.2852], ["O", 0.6693, 0.8807, 0.2619], ["O", 0.6813, 0.0963, 0.1813], ["O", 0.8045, 0.9222, 0.518], ["Ge", 0.2605, 0.3946, 0.6803], ["O", 0.4785, 0.4956, 0.1664], ["O", 0.3029, 0.5139, 0.6268], ["Ge", 0.2423, 0.7551, 0.0782], ["O", 0.3179, 0.7114, 0.5893], ["O", 0.3866, 0.0097, 0.877], ["O", 0.1734, 0.8517, 0.6975], ["O", 0.4055, 0.8727, 0.6911], ["O", 0.0764, 0.994, 0.5799], ["O", 0.8167, 0.706, 0.2192], ["O", 0.9806, 0.8109, 0.5905], ["Si", 0.3931, 0.612, 0.6265], ["O", 0.2462, 0.1995, 0.9812], ["O", 0.2754, 0.024, 0.2124], ["O", 0.8924, 0.0813, 0.0595], ["Si", 0.961, 0.4479, 0.362], ["Si", 0.7407, 0.3831, 0.0657], ["Ge", 0.8665, 0.2223, 0.3957], ["O", 0.0536, 0.4409, 0.2618], ["O", 0.4069, 0.6266, 0.347], ["O", 0.2398, 0.5319, 0.2276], ["Si", 0.2937, 0.8365, 0.625], ["O", 0.7926, 0.2945, 0.1414], ["O", 0.5041, 0.5932, 0.5421], ["O", 0.2365, 0.1105, 0.5027], ["O", 0.1345, 0.4527, 0.0529], ["Si", 0.8238, 0.7008, 0.7603]]}, "run_times": ["r²SCAN and HSE06 on the channel's crystal in our DFT code (8 atoms): 8 s on 16 vCPUs (Intel Xeon).", "melt, quench and vibrations of the glass with PET-MAD, 6 runs (114 atoms): 1,034 to 2,218 s each on 4 vCPUs (AMD EPYC, Intel Xeon).", "r²SCAN relaxation of the glass in our DFT code, 6 runs (114 atoms): 96 to 491 s each on 16 vCPUs (AMD EPYC).", "levels of the glass in our DFT code, once with HSE06 and twice with dielectric-dependent PBE0, 6 runs (114 atoms): 272 to 315 s each on 16 vCPUs (AMD EPYC).", "melt and quench of the insulator on the channel with PET-MAD, 10 runs (288 atoms): 1,221 to 1,894 s each on 16 vCPUs (AMD EPYC, Intel Xeon).", "r²SCAN relaxation of the stack in our DFT code, 10 runs (384 atoms): 221 to 1,138 s each on 16 vCPUs (AMD EPYC, Intel Xeon)."]}